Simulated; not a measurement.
{"material": "amorphous Al₄₀Si₃₀Y₃₀ oxynitride with 12% N", "nominal_atomic_percent": {"Al": 15.65, "N": 7.31, "O": 53.58, "Si": 11.73, "Y": 11.73}, "how_its_cells_were_made": "The learned potential PET-MAD-S 1.6 cooled 6 melts of about 100 atoms (starting temperature 3700 to 4200 K) at 81 to 93 K/ps, with its pressure corrected to DFT's, to 45% of their starting temperature, and then to 300 K in a few ps. VASP, in r²SCAN+rVV10 without spin, then relaxed each glass's atoms and volume at 0 K. Springs kept the hot anions from pairing. So fast a quench leaves more disorder than a real glass has, and the composition may really crystallise or unmix.", "cell": "Number 5 of 6. One cell's values scatter about the glass's.", "atoms_in_the_cell": {"Al": 16, "N": 8, "O": 54, "Si": 12, "Y": 12}, "structure": {"method": "A learned potential's quench, last relaxed in r²SCAN+rVV10 by our DFT code.", "cubic_cell_side_angstrom": 10.885, "positions_angstrom": {"Al": [[2.82, 4.26, 10.19], [0.72, 2.66, 0.22], [8.9, 5.61, 5.72], [0.51, 5.73, 1.28], [1.21, 0.85, 2.54], [2.97, 4.7, 6.6], [5.07, 0.22, 8.42], [7.24, 2.56, 8.04], [2.84, 9.76, 9.48], [4.75, 3.77, 8.11], [2.59, 7.82, 6.23], [0.48, 5.98, 7.2], [9.17, 6.23, 8.83], [5.99, 7.23, 1.68], [2.74, 7.32, 10.59], [7.69, 3.01, 4.56]], "N": [[0.94, 5.44, 3.09], [8.53, 2.15, 3.1], [9.01, 2.25, 7.86], [0.89, 9.83, 9.52], [10.74, 7.13, 8.46], [5.32, 0.02, 6.61], [1.38, 9.0, 6.85], [0.42, 2.3, 9.26]], "O": [[1.07, 2.54, 3.06], [1.18, 4.58, 0.11], [3.39, 0.6, 9.08], [6.2, 1.43, 8.98], [7.17, 9.48, 9.77], [9.79, 10.6, 7.49], [8.13, 6.77, 10.18], [4.44, 10.19, 4.29], [8.96, 3.94, 5.28], [2.6, 2.73, 0.4], [3.01, 9.08, 0.26], [7.25, 3.3, 1.1], [0.14, 4.23, 7.26], [8.56, 1.1, 0.47], [8.14, 10.32, 3.12], [4.75, 1.86, 4.6], [4.76, 3.38, 1.93], [5.2, 8.02, 2.92], [1.75, 9.95, 2.77], [5.99, 7.22, 8.56], [10.05, 3.18, 1.01], [0.18, 1.69, 6.19], [1.91, 7.64, 4.57], [8.72, 0.85, 5.34], [2.4, 3.83, 5.21], [5.5, 7.76, 0.08], [4.7, 9.47, 9.04], [6.57, 4.03, 3.7], [4.66, 5.06, 6.8], [9.47, 8.96, 0.39], [8.32, 6.15, 7.27], [3.17, 1.09, 2.74], [5.38, 10.88, 1.1], [10.58, 0.31, 3.54], [10.38, 8.01, 3.83], [2.16, 6.21, 6.79], [3.63, 5.85, 10.5], [1.38, 7.2, 0.79], [7.69, 6.39, 4.78], [9.77, 6.37, 1.28], [4.61, 3.69, 9.89], [4.3, 8.24, 6.15], [2.47, 7.95, 8.95], [7.65, 7.86, 1.7], [6.52, 4.11, 8.36], [6.63, 8.79, 5.44], [6.13, 5.53, 1.48], [6.76, 2.44, 6.14], [2.78, 3.93, 8.26], [10.67, 6.06, 5.48], [0.67, 0.82, 0.85], [4.34, 2.34, 7.15], [9.44, 4.54, 9.27], [2.41, 0.62, 5.32]], "Si": [[5.93, 8.51, 9.55], [8.85, 7.46, 0.59], [5.21, 9.53, 5.63], [0.89, 8.51, 8.4], [8.68, 2.46, 1.41], [0.59, 6.77, 4.08], [9.01, 0.67, 3.72], [5.34, 1.63, 6.09], [10.21, 3.37, 8.48], [9.62, 1.1, 6.71], [6.21, 4.03, 2.16], [3.6, 0.76, 4.27]], "Y": [[2.74, 3.77, 2.88], [8.11, 8.25, 3.89], [0.85, 9.78, 4.89], [10.02, 0.37, 9.58], [4.58, 1.86, 0.27], [7.42, 10.24, 0.92], [6.19, 6.68, 6.46], [5.97, 5.51, 10.07], [0.21, 3.53, 4.8], [3.96, 9.59, 2.15], [0.71, 9.31, 0.9], [2.01, 1.75, 7.6]]}}, "density": {"method": "The volume that VASP's r²SCAN+rVV10 gave after the learned potential's quench.", "known_error": "It was 4% from the measured density (root mean square) in 45 oxide glasses and dense films.", "g_per_cm3": 3.62}, "thermal_conductivity": {"method": "Calculated by the harmonic theory of Allen and Feldman, in r²SCAN+rVV10 without spin, by our plane-wave PAW DFT code. That relaxed the cell's atoms again at its volume, to 0.003 eV/Å, and found its force constants by perturbation theory, at 500 eV and Γ. They were interpolated to 4×4×4 wavevectors, with the long-ranged forces of the Born charges. A mode's diffusivity sums its couplings to the others by the heat flux, and we gave that sum's delta function a Gaussian's standard deviation of 1.4 meV, which is four spacings of the lower half of the modes. The modes have Bose–Einstein statistics, and the structure is frozen at every temperature. Anharmonicity, the long free paths of sound waves, any electrons' heat and a film's interfaces are left out.", "known_error": "It usually reads low, and it failed its check on films. For about 55 bulk oxide glasses at room temperature, it gave a median 0.8 of the measured value, and 0.65 to 1.1 for eight in ten. About a quarter of those were measured as diffusivities, which we multiplied by our own heat capacities. For 19 oxide and nitride films the median was 0.8 too, but that range was 0.5 to 1.6, and it predicted the changes between one laboratory's films no better than assuming none. In–Zn and In–Ga–Zn oxides read 0.45 to 0.75, and no oxide of Hf or Zr could be checked. Other temperatures are nearly unchecked, and the cold values can be much lower still, as Si₃N₄'s was at 100 K.", "cautions": ["Some of these results are doubtful; see the notes after them."], "at_300_k_w_per_m_k": 0.888, "along_x_y_and_z_at_300_k_w_per_m_k": [0.925, 0.898, 0.841], "by_temperature_w_per_m_k": {"100 K": 0.432, "150 K": 0.605, "200 K": 0.731, "250 K": 0.822, "300 K": 0.888, "400 K": 0.975, "500 K": 1.03, "600 K": 1.06}, "notes_on_the_results": {"cautions": ["In this cell, some interpolated modes away from Γ are imaginary, and are left out."]}}, "dielectric_response": {"method": "Perturbation theory in r²SCAN+rVV10 by our DFT code, on a shifted 2×2×2 mesh, with the ions' part from the harmonic modes at Γ. One soft mode can dominate that part in a cell.", "known_error": "These weren't themselves checked against measurements. In 356 oxide cells both constants were a median 2% above those of a method in VASP, whose static constant erred by about 25% against measured oxides. That one was 1.6 to 1.8 times too high for five of nine films with much La or Zr, and only 0.4 to 0.6 of the four highest measured constants, those of Nb₂O₅, SrTa₂O₆, LaLuO₃ and a bismuth borate.", "electronic_dielectric_constant": 3.17, "static_dielectric_constant": 11.9, "mean_born_charges_e": {"Al": 2.73, "N": -2.27, "O": -1.98, "Si": 3.13, "Y": 3.64}}, "run_times": ["r²SCAN+rVV10 relaxation, perturbation theory with a field and Allen–Feldman sums in our DFT code (102 atoms): 411 s on 16 vCPUs (AMD EPYC)."]}